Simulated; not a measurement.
{"subject": "Diffusion of F as an interstitial, or on a site beside an interstitial N atom, along the Σ7 (21-30) twin boundary of TaN (WC type)", "series": ["Interstitials diffusing along the Σ7 (21-30) twin boundary of TaN (WC type), in which the moving element changes", "Diffusion of F as an interstitial, or on a site beside an interstitial N atom, along grain boundaries of TaN (WC type), in which the boundary changes"], "method": "Plane-wave PAW r²SCAN, at a cutoff of 570 eV, with no spin–orbit coupling, zero-point energy, tunnelling or entropy. The periodic cell has 208 sites and one defect, 9.7 Å from its images. Its size is fixed, as are the atoms at its second boundary, 13.0 Å away. The perfect crystal's cell has 128 sites, and meshes that are about as dense. The perfect crystal's lowest form was also relaxed in r²SCAN in a cell of 432 sites. That changes its lowest energy by -0.15 eV in r²SCAN, and the segregation energies count from there. PBEsol and RPBE take r²SCAN's change. The perfect crystal's barriers are still the smaller cell's. A learned potential proposed the defect's forms and the hops between them, some of several atoms at once, within about 4.5 Å of the boundary. An optimiser of ours then relaxed on r²SCAN's forces the forms that might be lowest, and the forms and saddles of the lowest routes, aiming at 0.03 eV/Å, on 4 k-points and with a Gaussian smearing of 0.25 eV. Those runs had no spin. For some lesser hop it found only a path that stays under the route's top, and no saddle. Hops in which atoms pass from site to site in a ring round the cell were left out. Each relaxed hop was traced from end to end, in steps that move no atom by more than about 1 Å, so a short one may have no points but its ends and its top. No frequencies were calculated. Each energy is a single point on 23 k-points, with a search for lower electronic states, extrapolated from a smearing of 0.15 eV. There the program solves a few k-points and interpolates to the rest, and the search's trials take a coarser mesh. The other methods are such single points on r²SCAN's deciding structures, on 23 k-points, scaled to their own volume of TaN: PBEsol (510 eV, lengths × 0.9954) and RPBE (510 eV, lengths × 1.0098). Lengths, charges and moments are r²SCAN's. A route is a chain of hops that carries F on without end, at least partly along the named direction, and its migration barrier is its highest point over that defect's lowest form. A guest and its vacancy or extra atom travel together, within about half the cell's width, so routes on which they part are left out. Of the host's atoms only N was sent from site to site, so forms and routes with antisites weren't sought, though any that turned up count. They could raise or lower the barrier. Each migration barrier counts from the lowest state in its own cell, so where the boundary binds the mover it can have a higher one than the crystal and still carry more.", "known_errors": "In random cases without a gap, a second search, twice as hard and on another potential, changed the easiest direction's value by 0.03 eV on average (2% of the mean value), and by over 0.1 eV in 4 of 32, and the other direction's by 0.02 eV on average (1% of the mean value), and by over 0.1 eV in 3 of 32. In tests, mostly of metals' grain boundaries, a new search in a cell of about twice the area changed the easiest direction's value by 0.15 eV on average (8% of the mean value), and by over 0.1 eV in 7 of 12, and the other direction's by 0.13 eV on average (6% of the mean value), and by over 0.1 eV in 3 of 11. One ordered boundary or interface at 0 K isn't a real one, which is more disordered and has many routes. ", "lab_check": "Too few measurements could be compared to pass or fail our migration barriers in conducting compounds. The mean error of r²SCAN was 1.56 eV for 3 loosely measured activation energies of guests in films of TiN (205% of their size, with all of ours too high). Such measurements disagree widely, and a film may have open gaps between its grains.", "clean_boundary": {"method": "r²SCAN", "crystal": "WC type", "sigma": 7, "disorientation_deg": 38.21, "energy_J_m2": 2.008, "excess_volume_A": 0.55, "work_of_separation_J_m2": 4.87, "roomiest_hole_radius_A": 2.34, "roomiest_hole_radius_in_the_bulk_A": 1.84, "repeat_in_coincidence_cells": 1, "found_by": "A search of 1,916 trials on interatomic potentials, ranked by the learned PET-MAD, varied the grains' slide, the boundary's number of atoms and its repeat, at the crystal's composition. r²SCAN relaxed the lowest candidates, and this is the lowest of those that ended soundly, or the simplest that ties with it. Another form lies within 3% of its energy.", "parted_faces": "That work of separation is to the faces that its cut leaves. "}, "doubts": ["Some of these results are doubtful; see the notes after them."], "in_the_perfect_crystal": [{"defect": "F as an interstitial, or on a site beside an interstitial N atom", "searched": {"PET-MAD": {"starts": 94, "forms": 19, "paths": 41}, "r²SCAN": {"forms": 1, "paths": 1}}, "forms": [{"form": "A", "F": {"neighbours_A": {"Ta": [1.91, 1.91, 1.91], "N": [2.32, 2.32, 2.32, 2.32, 2.32, 2.32]}, "next_atom_beyond_those_A": 3.35, "Voronoi_volume_A3": 8.2, "from_the_nearest_N_site_A": 2.23, "Bader_charge_e": -0.74}, "over_the_lowest_form_eV": {"r²SCAN": 0.0}}], "main_hops": [{"hop": 1, "between_forms": ["A", "A"], "atoms_that_move_A": [["F", 2.88]], "F_at_the_top": {"neighbours_A": {"N": [2.01, 2.01, 2.01], "Ta": [2.26, 2.26, 2.26, 2.26, 2.26, 2.26]}, "next_atom_beyond_those_A": 3.33, "Voronoi_volume_A3": 8.2, "Bader_charge_e": -0.85, "moment_muB": 0.04}, "top_over_its_two_ends_eV": {"r²SCAN": [3.85, 3.85]}, "top_over_the_lowest_form_eV": {"r²SCAN": 3.85}}], "lowest_route_in_any_direction": {"hops_in_a_repeat": 1, "repeat_A": 2.88, "highest_hop": 1, "migration_barrier_eV": {"r²SCAN": 3.85, "PBEsol": 3.27, "RPBE": 3.36}}}], "at_the_boundary": [{"defect": "F as an interstitial, or on a site beside an interstitial N atom", "searched": {"PET-MAD": {"starts": 199, "forms": 135, "paths": 1478}, "r²SCAN": {"forms": 25, "paths": 17, "further_tops_looked_at": 31}}, "forms": [{"form": "A", "F": {"height_A": 0.78, "neighbours_A": {"Ta": [2.19, 2.2, 2.2]}, "next_atom_beyond_those_A": 2.53, "Voronoi_volume_A3": 13.0, "from_the_nearest_N_site_A": 2.51, "Bader_charge_e": -0.84}, "over_the_lowest_form_eV": {"r²SCAN": 0.0}}, {"form": "B", "F": {"height_A": 0.8, "neighbours_A": {"Ta": [2.2, 2.22, 2.22]}, "next_atom_beyond_those_A": 2.54, "Voronoi_volume_A3": 13.1, "from_the_nearest_N_site_A": 2.5, "Bader_charge_e": -0.84}, "N_atom_farthest_off_a_site": {"height_A": 1.06, "neighbours_A": {"Ta": [2.16, 2.28, 2.28, 2.45, 2.48, 2.48]}, "next_atom_beyond_those_A": 2.73, "Voronoi_volume_A3": 12.2, "from_the_nearest_N_site_A": 2.65}, "F_to_that_A": 5.8, "host_atoms_well_off_their_sites": 1, "over_the_lowest_form_eV": {"r²SCAN": 0.42}}, {"form": "C", "F": {"height_A": 0.79, "neighbours_A": {"Ta": [2.2, 2.21, 2.21]}, "next_atom_beyond_those_A": 2.54, "Voronoi_volume_A3": 13.0, "from_the_nearest_N_site_A": 2.51, "Bader_charge_e": -0.84}, "N_atom_farthest_off_a_site": {"height_A": 0.97, "neighbours_A": {"Ta": [2.1, 2.34, 2.36, 2.38, 2.39, 2.53], "N": [2.69, 2.7]}, "next_atom_beyond_those_A": 2.83, "Voronoi_volume_A3": 12.2, "from_the_nearest_N_site_A": 2.62}, "F_to_that_A": 5.78, "host_atoms_well_off_their_sites": 1, "over_the_lowest_form_eV": {"r²SCAN": 1.05}}, {"form": "D", "F": {"height_A": 0.45, "neighbours_A": {"Ta": [2.1, 2.14, 2.15, 2.53, 2.55], "N": [2.45, 2.47, 2.48, 2.51, 2.51]}, "next_atom_beyond_those_A": 3.47, "Voronoi_volume_A3": 10.6, "from_the_nearest_N_site_A": 2.29, "Bader_charge_e": -0.81}, "N_atom_farthest_off_a_site": {"height_A": 0.99, "neighbours_A": {"Ta": [2.09, 2.36, 2.37, 2.39, 2.43, 2.51], "N": [2.7, 2.7]}, "next_atom_beyond_those_A": 2.85, "Voronoi_volume_A3": 12.3, "from_the_nearest_N_site_A": 2.63}, "F_to_that_A": 5.29, "host_atoms_well_off_their_sites": 1, "over_the_lowest_form_eV": {"r²SCAN": 2.15}}], "main_hops": [{"hop": 1, "between_forms": ["A", "A"], "atoms_that_move_A": [["F", 2.88]], "F_at_the_top": {"height_A": 0.78, "neighbours_A": {"Ta": [2.06, 2.13, 2.38, 2.38], "N": [2.34, 2.43, 2.72]}, "next_atom_beyond_those_A": 3.15, "Voronoi_volume_A3": 13.7, "Bader_charge_e": -0.87}, "top_over_its_two_ends_eV": {"r²SCAN": [1.94, 1.94]}, "top_over_the_lowest_form_eV": {"r²SCAN": 1.94}}, {"hop": 2, "between_forms": ["D", "C"], "atoms_that_move_A": [["F", 3.33]], "F_at_the_top": {"height_A": 0.74, "neighbours_A": {"Ta": [1.97, 1.97, 2.02]}, "next_atom_beyond_those_A": 2.59, "Voronoi_volume_A3": 14.2, "Bader_charge_e": -0.84}, "top_over_its_two_ends_eV": {"r²SCAN": [1.95, 3.04]}, "top_over_the_lowest_form_eV": {"r²SCAN": 4.1}}, {"hop": 3, "between_forms": ["B", "C"], "atoms_that_move_A": [["N", 2.48]], "N_at_the_top": {"height_A": 1.08, "neighbours_A": {"Ta": [1.92, 1.95]}, "next_atom_beyond_those_A": 2.39, "Voronoi_volume_A3": 11.6, "Bader_charge_e": -1.61}, "top_over_its_two_ends_eV": {"r²SCAN": [3.73, 3.1]}, "top_over_the_lowest_form_eV": {"r²SCAN": 4.15}}], "lowest_route_along_[0001]": {"hops_in_a_repeat": 1, "repeat_A": {"[0001]": 2.88, "[4-510]": 0.0}, "highest_hop": 1, "migration_barrier_eV": {"r²SCAN": 1.94, "PBEsol": 1.62, "RPBE": 1.68}}, "lowest_route_along_[4-510]": {"hops_in_a_repeat": 16, "repeat_A": {"[0001]": 5.77, "[4-510]": 7.77}, "highest_hop": 3, "migration_barrier_eV": {"r²SCAN": 4.15, "PBEsol": 3.91, "RPBE": 3.85}}}], "result": {"in the perfect crystal": {"migration_barrier_eV": {"r²SCAN": 3.85, "PBEsol": 3.27, "RPBE": 3.36}}, "along [0001]": {"migration_barrier_eV": {"r²SCAN": 1.94, "PBEsol": 1.62, "RPBE": 1.68}}, "along [4-510]": {"migration_barrier_eV": {"r²SCAN": 4.15, "PBEsol": 3.91, "RPBE": 3.85}}, "segregation_energy_eV_negative_if_bound": {"r²SCAN": -4.12, "PBEsol": -4.07, "RPBE": -3.94}, "easiest_top_over_the_lowest_state_in_the_perfect_crystal_eV": {"r²SCAN": -2.18, "PBEsol": -2.46, "RPBE": -2.27}, "easiest_direction_less_the_perfect_crystal_eV": {"r²SCAN": -1.91, "PBEsol": -1.65, "RPBE": -1.69}, "agreement": "The methods agree on the sign. In r²SCAN, PBEsol and RPBE the migration barrier is lower along the boundary. They span 0.26 eV, or 14% of the largest.", "with_the_segregation_energy_counted": {"about": "That difference plus the segregation energy is the change in the activation energy of the flux that this defect carries, while it's dilute and in equilibrium with the perfect crystal. A strongly bound one soon fills its sites, and then gains less. Another defect may carry more.", "easiest_direction_less_the_perfect_crystal_eV": {"r²SCAN": -6.04, "PBEsol": -5.72, "RPBE": -5.63}, "agreement": "The methods agree on the sign. In r²SCAN, PBEsol and RPBE that flux has a lower activation energy along the boundary. They span 0.41 eV, or 7% of the largest."}, "log10_rates": {"about": "The common logarithm of (kT/h) exp(−E/kT), per second, with that migration barrier as E. The prefactor is assumed, and entropies and correlation are left out, so it may be off by a few powers of ten. It's for a defect that is already there.", "at_100_C": {"easiest direction": {"r²SCAN": -13.3, "PBEsol": -9.0, "RPBE": -9.8, "spread": 4.3}, "perfect crystal": {"r²SCAN": -39.1, "PBEsol": -31.3, "RPBE": -32.5, "spread": 7.8}}, "at_400_C": {"easiest direction": {"r²SCAN": -1.4, "PBEsol": 1.0, "RPBE": 0.6, "spread": 2.4}, "perfect crystal": {"r²SCAN": -15.7, "PBEsol": -11.3, "RPBE": -12.0, "spread": 4.4}}}}, "structures": {"of": "F as an interstitial, or on a site beside an interstitial N atom, at the boundary, relaxed in r²SCAN", "cell_A": [[5.7695, 7.7693, 0.0], [-5.7695, 7.7693, 0.0], [0.0, 0.0, 26.0802]], "boundary_at_z_A": 13.04, "symbols": "Ta Ta Ta Ta Ta Ta Ta Ta Ta Ta Ta Ta Ta Ta Ta Ta N N N N N N N N N N N N Ta Ta Ta Ta Ta Ta Ta Ta Ta Ta Ta Ta Ta Ta Ta Ta Ta Ta Ta Ta Ta Ta Ta Ta Ta Ta Ta Ta Ta Ta Ta Ta Ta Ta Ta Ta Ta Ta Ta Ta Ta Ta Ta Ta Ta Ta Ta Ta Ta Ta Ta Ta Ta Ta Ta Ta Ta Ta Ta Ta Ta Ta Ta Ta Ta Ta Ta Ta Ta Ta Ta Ta Ta Ta Ta Ta Ta Ta Ta Ta Ta Ta Ta Ta Ta Ta Ta Ta N N N N N N N N N N N N N N N N N N N N N N N N N N N N N N N N N N N N N N N N N N N N N N N N N N N N N N N N N N N N N N N N N N N N N N N N N N N N N N N N N N N N N N N N N N N N F", "lowest_form_A": [[-1.44, 10.6, 0.33], [-1.44, 14.56, 1.42], [-1.44, 12.93, 24.48], [-2.88, 7.93, 25.13], [1.44, 2.83, 0.33], [1.44, 6.79, 1.42], [1.44, 5.16, 24.48], [0.0, 0.16, 25.13], [1.44, 10.6, 0.33], [1.44, 14.56, 1.42], [1.44, 12.93, 24.48], [0.0, 7.93, 25.13], [4.33, 10.6, 0.33], [4.33, 14.56, 1.42], [4.33, 12.93, 24.48], [2.88, 7.93, 25.13], [-1.44, 12.62, 1.13], [-1.44, 9.42, 24.72], [-2.88, 11.55, 25.09], [1.44, 4.85, 1.13], [1.44, 1.65, 24.72], [0.0, 3.78, 25.09], [1.44, 12.62, 1.13], [1.44, 9.42, 24.72], [0.0, 11.55, 25.09], [4.33, 12.62, 1.13], [4.33, 9.42, 24.72], [2.88, 11.55, 25.09], [-2.88, 11.97, 2.54], [-2.88, 9.24, 3.48], [-2.88, 14.26, 4.42], [-2.88, 11.48, 5.43], [-2.88, 8.71, 6.37], [-2.88, 13.71, 7.33], [-2.89, 10.94, 8.33], [-2.89, 8.16, 9.25], [-2.89, 13.13, 10.27], [-1.44, 10.39, 11.42], [-2.88, 15.39, 12.08], [-1.44, 12.72, 13.38], [-1.46, 8.8, 14.45], [-2.88, 11.33, 15.6], [-2.89, 14.06, 16.53], [-2.88, 9.04, 17.47], [-2.88, 11.82, 18.48], [-2.88, 14.6, 19.43], [-2.88, 9.6, 20.38], [-2.88, 12.38, 21.38], [-2.88, 15.15, 22.3], [-2.88, 10.19, 23.31], [0.0, 4.2, 2.54], [0.0, 1.47, 3.48], [0.0, 6.49, 4.42], [0.0, 3.71, 5.43], [0.0, 0.94, 6.37], [0.0, 5.94, 7.33], [0.0, 3.17, 8.33], [0.0, 0.39, 9.25], [0.0, 5.37, 10.27], [1.44, 2.61, 11.41], [0.0, 7.69, 12.03], [1.49, 4.87, 13.37], [1.44, 0.96, 14.47], [-0.0, 3.54, 15.59], [0.0, 6.28, 16.58], [0.0, 1.27, 17.48], [0.0, 4.05, 18.48], [0.0, 6.83, 19.43], [0.0, 1.83, 20.38], [0.0, 4.61, 21.38], [0.0, 7.38, 22.3], [0.0, 2.42, 23.31], [0.0, 11.97, 2.54], [0.0, 9.24, 3.48], [0.0, 14.26, 4.42], [0.0, 11.48, 5.42], [0.0, 8.71, 6.37], [0.0, 13.71, 7.33], [0.0, 10.94, 8.33], [0.0, 8.16, 9.23], [0.0, 13.12, 10.26], [1.44, 10.39, 11.41], [0.0, 15.38, 12.08], [1.44, 12.72, 13.38], [1.46, 8.8, 14.45], [-0.0, 11.35, 15.6], [0.0, 14.07, 16.53], [0.0, 9.04, 17.47], [0.0, 11.82, 18.48], [0.0, 14.6, 19.42], [0.0, 9.6, 20.38], [0.0, 12.38, 21.38], [0.0, 15.15, 22.3], [0.0, 10.19, 23.31], [2.88, 11.97, 2.54], [2.88, 9.24, 3.48], [2.88, 14.26, 4.42], [2.88, 11.48, 5.43], [2.88, 8.71, 6.37], [2.88, 13.71, 7.33], [2.89, 10.94, 8.33], [2.89, 8.16, 9.25], [2.89, 13.13, 10.27], [4.33, 10.38, 11.41], [2.88, 15.39, 12.08], [4.28, 12.64, 13.37], [4.33, 8.73, 14.47], [2.88, 11.33, 15.6], [2.89, 14.06, 16.53], [2.88, 9.04, 17.47], [2.88, 11.82, 18.48], [2.88, 14.6, 19.43], [2.88, 9.6, 20.38], [2.88, 12.38, 21.38], [2.88, 15.15, 22.3], [2.88, 10.19, 23.31], [-1.44, 10.38, 2.4], [-1.44, 15.42, 3.29], [-1.44, 12.6, 4.15], [-1.44, 9.8, 5.1], [-1.44, 14.81, 6.04], [-1.44, 12.04, 7.02], [-1.44, 9.28, 7.97], [-1.44, 14.25, 8.92], [-1.45, 11.6, 9.75], [-1.45, 8.51, 10.74], [-1.44, 13.9, 11.68], [-2.88, 11.75, 12.06], [-1.44, 10.7, 14.17], [-1.45, 12.93, 15.45], [-1.43, 7.88, 16.32], [-1.44, 10.71, 17.2], [-1.44, 13.5, 18.15], [-1.44, 8.5, 19.09], [-1.44, 11.27, 20.07], [-1.44, 14.04, 21.03], [-1.44, 9.06, 21.97], [-1.44, 11.72, 22.8], [-1.44, 14.82, 23.82], [1.44, 2.61, 2.4], [1.44, 7.65, 3.29], [1.44, 4.83, 4.15], [1.44, 2.04, 5.1], [1.44, 7.04, 6.04], [1.44, 4.27, 7.02], [1.44, 1.5, 7.98], [1.44, 6.48, 8.92], [1.44, 3.83, 9.75], [1.44, 0.72, 10.77], [1.44, 6.14, 11.7], [0.0, 3.99, 12.05], [1.44, 2.89, 14.18], [1.44, 5.13, 15.45], [1.45, 0.11, 16.34], [1.45, 2.93, 17.2], [1.44, 5.73, 18.16], [1.44, 0.73, 19.1], [1.44, 3.5, 20.07], [1.44, 6.27, 21.03], [1.44, 1.29, 21.97], [1.44, 3.95, 22.8], [1.44, 7.05, 23.82], [1.44, 10.38, 2.4], [1.44, 15.42, 3.29], [1.44, 12.6, 4.15], [1.44, 9.8, 5.1], [1.44, 14.81, 6.04], [1.44, 12.04, 7.02], [1.44, 9.28, 7.97], [1.44, 14.25, 8.92], [1.45, 11.6, 9.75], [1.45, 8.51, 10.74], [1.44, 13.9, 11.68], [0.0, 11.77, 12.04], [1.44, 10.7, 14.18], [1.45, 12.93, 15.45], [1.43, 7.87, 16.32], [1.44, 10.71, 17.2], [1.44, 13.5, 18.15], [1.44, 8.5, 19.09], [1.44, 11.27, 20.07], [1.44, 14.04, 21.03], [1.44, 9.06, 21.97], [1.44, 11.72, 22.8], [1.44, 14.82, 23.82], [4.33, 10.38, 2.4], [4.33, 15.42, 3.29], [4.33, 12.6, 4.15], [4.33, 9.8, 5.1], [4.33, 14.81, 6.04], [4.33, 12.04, 7.02], [4.33, 9.27, 7.98], [4.33, 14.25, 8.92], [4.33, 11.6, 9.75], [4.33, 8.49, 10.77], [4.33, 13.91, 11.7], [2.88, 11.75, 12.06], [4.32, 10.66, 14.18], [4.32, 12.9, 15.45], [4.32, 7.88, 16.34], [4.32, 10.7, 17.2], [4.33, 13.5, 18.16], [4.32, 8.5, 19.1], [4.33, 11.27, 20.07], [4.33, 14.04, 21.03], [4.33, 9.06, 21.97], [4.33, 11.72, 22.8], [4.33, 14.82, 23.82], [-0.0, 6.43, 13.82]], "top_of_the_easiest_route_A": [[-1.44, 10.6, 0.33], [-1.44, 14.56, 1.42], [-1.44, 12.93, 24.48], [-2.88, 7.93, 25.13], [1.44, 2.83, 0.33], [1.44, 6.79, 1.42], [1.44, 5.16, 24.48], [0.0, 0.16, 25.13], [1.44, 10.6, 0.33], [1.44, 14.56, 1.42], [1.44, 12.93, 24.48], [0.0, 7.93, 25.13], [4.33, 10.6, 0.33], [4.33, 14.56, 1.42], [4.33, 12.93, 24.48], [2.88, 7.93, 25.13], [-1.44, 12.62, 1.13], [-1.44, 9.42, 24.72], [-2.88, 11.55, 25.09], [1.44, 4.85, 1.13], [1.44, 1.65, 24.72], [0.0, 3.78, 25.09], [1.44, 12.62, 1.13], [1.44, 9.42, 24.72], [0.0, 11.55, 25.09], [4.33, 12.62, 1.13], [4.33, 9.42, 24.72], [2.88, 11.55, 25.09], [-2.88, 11.97, 2.54], [-2.88, 9.23, 3.48], [-2.88, 14.26, 4.42], [-2.88, 11.47, 5.42], [-2.88, 8.69, 6.37], [-2.88, 13.69, 7.33], [-2.88, 10.92, 8.32], [-2.88, 8.14, 9.25], [-2.88, 13.11, 10.26], [-1.44, 10.37, 11.44], [-2.88, 15.37, 12.09], [-1.44, 12.74, 13.38], [-1.44, 8.87, 14.52], [-2.89, 11.36, 15.6], [-2.89, 14.08, 16.54], [-2.88, 9.06, 17.48], [-2.88, 11.84, 18.48], [-2.88, 14.62, 19.43], [-2.88, 9.61, 20.39], [-2.88, 12.38, 21.38], [-2.88, 15.16, 22.3], [-2.88, 10.19, 23.31], [0.0, 4.2, 2.54], [0.0, 1.46, 3.48], [0.0, 6.49, 4.42], [0.0, 3.7, 5.42], [0.0, 0.92, 6.37], [0.0, 5.92, 7.32], [0.0, 3.15, 8.32], [0.0, 0.37, 9.25], [0.0, 5.34, 10.24], [1.44, 2.6, 11.41], [0.02, 7.61, 12.07], [1.46, 4.93, 13.36], [1.42, 0.99, 14.46], [0.0, 3.57, 15.6], [0.0, 6.3, 16.55], [0.0, 1.29, 17.48], [0.0, 4.06, 18.48], [-0.0, 6.84, 19.43], [0.0, 1.84, 20.39], [0.0, 4.62, 21.38], [0.0, 7.39, 22.3], [0.0, 2.42, 23.31], [0.0, 11.97, 2.54], [0.0, 9.23, 3.48], [0.0, 14.26, 4.42], [0.0, 11.47, 5.42], [0.0, 8.69, 6.37], [0.0, 13.69, 7.33], [-0.0, 10.92, 8.32], [-0.0, 8.14, 9.25], [-0.0, 13.11, 10.26], [1.44, 10.37, 11.41], [-0.0, 15.37, 12.09], [1.43, 12.7, 13.36], [1.46, 8.76, 14.46], [0.0, 11.36, 15.6], [0.0, 14.08, 16.54], [-0.0, 9.06, 17.48], [0.0, 11.84, 18.48], [0.0, 14.62, 19.43], [0.0, 9.61, 20.39], [0.0, 12.38, 21.38], [0.0, 15.16, 22.3], [0.0, 10.19, 23.31], [2.88, 11.97, 2.54], [2.88, 9.23, 3.48], [2.88, 14.26, 4.42], [2.88, 11.47, 5.42], [2.88, 8.69, 6.37], [2.88, 13.69, 7.32], [2.88, 10.92, 8.32], [2.88, 8.14, 9.25], [2.88, 13.11, 10.24], [4.33, 10.36, 11.38], [2.86, 15.38, 12.07], [4.33, 12.63, 13.34], [4.33, 8.73, 14.47], [2.88, 11.34, 15.6], [2.88, 14.07, 16.55], [2.88, 9.06, 17.48], [2.88, 11.83, 18.48], [2.88, 14.61, 19.43], [2.88, 9.61, 20.39], [2.88, 12.38, 21.38], [2.88, 15.16, 22.3], [2.88, 10.19, 23.31], [-1.44, 10.38, 2.39], [-1.44, 15.42, 3.29], [-1.44, 12.59, 4.14], [-1.44, 9.79, 5.09], [-1.44, 14.8, 6.04], [-1.44, 12.02, 7.01], [-1.44, 9.26, 7.97], [-1.44, 14.23, 8.92], [-1.44, 11.57, 9.75], [-1.44, 8.49, 10.76], [-1.44, 13.88, 11.66], [-2.89, 11.75, 12.04], [-1.44, 10.77, 14.16], [-1.44, 12.96, 15.45], [-1.44, 7.9, 16.36], [-1.44, 10.73, 17.21], [-1.44, 13.52, 18.15], [-1.44, 8.52, 19.1], [-1.44, 11.28, 20.07], [-1.44, 14.05, 21.03], [-1.44, 9.07, 21.97], [-1.44, 11.73, 22.8], [-1.44, 14.82, 23.82], [1.44, 2.61, 2.4], [1.44, 7.65, 3.29], [1.44, 4.82, 4.14], [1.44, 2.02, 5.09], [1.44, 7.03, 6.04], [1.44, 4.25, 7.01], [1.44, 1.49, 7.97], [1.44, 6.46, 8.91], [1.44, 3.8, 9.74], [1.45, 0.7, 10.76], [1.44, 6.11, 11.66], [-0.0, 3.95, 12.04], [1.45, 2.93, 14.18], [1.43, 5.18, 15.44], [1.45, 0.13, 16.34], [1.44, 2.95, 17.2], [1.44, 5.74, 18.16], [1.44, 0.74, 19.1], [1.44, 3.51, 20.07], [1.44, 6.28, 21.03], [1.44, 1.3, 21.97], [1.44, 3.96, 22.8], [1.44, 7.05, 23.82], [1.44, 10.38, 2.39], [1.44, 15.42, 3.29], [1.44, 12.59, 4.14], [1.44, 9.79, 5.09], [1.44, 14.8, 6.04], [1.44, 12.02, 7.01], [1.44, 9.26, 7.97], [1.44, 14.23, 8.91], [1.44, 11.58, 9.74], [1.44, 8.47, 10.76], [1.45, 13.88, 11.66], [0.0, 11.75, 12.04], [1.44, 10.7, 14.18], [1.45, 12.95, 15.44], [1.44, 7.9, 16.34], [1.44, 10.72, 17.2], [1.44, 13.52, 18.16], [1.44, 8.51, 19.1], [1.44, 11.28, 20.07], [1.44, 14.05, 21.03], [1.44, 9.07, 21.97], [1.44, 11.72, 22.8], [1.44, 14.82, 23.82], [4.33, 10.38, 2.39], [4.33, 15.42, 3.29], [4.33, 12.59, 4.14], [4.33, 9.79, 5.09], [4.33, 14.8, 6.04], [4.33, 12.02, 7.01], [4.33, 9.26, 7.97], [4.33, 14.24, 8.91], [4.33, 11.58, 9.73], [4.33, 8.47, 10.76], [4.33, 13.86, 11.63], [2.89, 11.72, 12.04], [4.33, 10.66, 14.19], [4.33, 12.9, 15.45], [4.33, 7.89, 16.35], [4.33, 10.71, 17.2], [4.33, 13.51, 18.16], [4.33, 8.51, 19.1], [4.33, 11.28, 20.07], [4.33, 14.04, 21.03], [4.33, 9.07, 21.97], [4.33, 11.72, 22.8], [4.33, 14.82, 23.82], [-1.44, 6.93, 13.82]]}, "notes_on_the_results": {"doubts": ["For F as an interstitial, or on a site beside an interstitial N atom, at the boundary: in this narrow cell it can travel through its periodic image, by a closed row of displaced atoms or by leaving a part of itself behind, which is no lone defect's route. Such forms, and the hops whose proposed paths do so, were set aside. "]}, "run_times": ["search for forms and paths on the learned potential PET-MAD, 2 runs (209 atoms): 3,676 to 12,990 s each on 16 vCPUs (AMD EPYC).", "r²SCAN relaxations of forms, paths and saddles in the DFT code, 23 runs (209 atoms): 29 to 316 s each on one H100.", "force constants on the learned potential PET-MAD, from which DFT's optimiser starts, 16 runs (209 atoms): 58 to 429 s each on 8 vCPUs (AMD EPYC, Intel Xeon).", "search for forms and paths on the learned potential PET-MAD, 20 runs (129 to 209 atoms): 2 to 2,706 s each on 8 vCPUs (AMD EPYC, Intel Xeon).", "r²SCAN single point, with a search for lower electronic states, in the DFT code, 14 runs (128 to 433 atoms): 41 to 135 s each on one H100.", "PBEsol stresses of the perfect crystal, for its lattice, in the DFT code (2 atoms): 7 s on 16 vCPUs (AMD EPYC).", "PBEsol single point, with a search for lower electronic states, in the DFT code, 6 runs (129 to 209 atoms): 26 to 47 s each on one H100.", "RPBE stresses of the perfect crystal, for its lattice, in the DFT code (2 atoms): 10 s on 16 vCPUs (AMD EPYC).", "RPBE single point, with a search for lower electronic states, in the DFT code, 6 runs (129 to 209 atoms): 26 to 49 s each on one H100.", "PBEsol single point, with a search for lower electronic states, in the DFT code, 2 runs (128 to 208 atoms): 1,396 to 1,589 s each on 16 vCPUs (AMD EPYC, Intel Xeon).", "RPBE single point, with a search for lower electronic states, in the DFT code, 2 runs (128 to 208 atoms): 1,427 to 1,585 s each on 16 vCPUs (Intel Xeon).", "r²SCAN relaxations of forms, paths and saddles in the DFT code, 2 runs (129 atoms): 1,440 to 1,776 s each on 8 vCPUs (AMD EPYC 9755).", "r²SCAN relaxation (129 atoms): 271 s on 8 vCPUs (AMD EPYC).", "r²SCAN relaxation (433 atoms): 48 s on one H100."]}